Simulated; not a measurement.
{"formula": "Y2Zr2S7", "space_group": "Imm2", "property": "refractive index and optical absorption", "method": {"name": "r²SCAN by independent particles, moved to HSE06's gap, without excitons, local fields, phonons or spin–orbit coupling", "program": "dft", "known_error": "In our tests on 54 crystals with direct gaps over 1.2 eV, it missed the refractive index measured below the gap by 3% on average, while Abbe numbers were about a quarter too high, and absorption near the edge was often only half the measured."}, "caution": "Some of these results are doubtful; see the notes after them.", "structure": {"cell": {"a": 3.802, "b": 13.736, "c": 8.365}, "sites": [["Y", "4d", 0, 0.2325, 0], ["Zr", "2a", 0, 0, 0.2576], ["Zr", "2b", 0, 0.5, 0.204], ["S", "2a", 0, 0, 0.926], ["S", "4d", 0, 0.1035, 0.5236], ["S", "4d", 0, 0.319, 0.2962], ["S", "4d", 0, 0.3725, 0.7082]], "relaxed_in": "r²SCAN", "starting_structure": "a calculated one from the Alexandria database"}, "values": {"refractive_index_at_long_wavelengths": 3.09, "electronic_permittivity": 9.52, "refractive_index_at_589_nm": 3.25, "refractive_index_at_589_nm_by_polarisation": {"along a": 3.16, "along b": 3.28, "along c": 3.31}, "birefringence_at_long_wavelengths": 0.074, "birefringence_at_589_nm": 0.158, "abbe_number": null, "onset_of_direct_absorption_at_1_per_μm_eV": 1.07, "onset_above_band_gap_eV": 0.48, "onset_of_direct_absorption_at_10_per_μm_eV": 2.65, "direct_absorption_at_589_nm_per_μm": 4.9, "efficiency_of_an_ideal_solar_cell_0.5_μm_thick_by_direct_absorption_percent": 13.8}, "ground_state": {"method": "r²SCAN", "program": "dft", "energy_above_hull_meV_per_atom": 85, "magnetic_order": "none"}, "notes_on_the_results": {"notes": ["Every transition is moved up by 0.45 eV, which makes the least direct gap 0.74 eV, as in HSE06. The band gap in HSE06 is 0.58 eV, and without phonons nothing is absorbed between the two.", "The transition across r²SCAN's least direct gap, at Γ, is weak: its Kane energy 2|p|²/m is 0.04 eV, as a mean over polarisations (0.00 along a, 0.11 along b and 0.00 along c). The first transition at that point whose mean Kane energy is 1 eV or more lies 1.87 eV higher.", "Direct absorption that is under 1 per μm, but can still matter in a thick piece, begins at the least direct gap of 0.74 eV.", "Some polarisation reaches 1 per μm at 0.78 eV, and at 1.33 eV all of them do, a spread of 0.55 eV. By axis, it is first reached at 1.33 eV along a, 0.78 eV along b and 1.12 eV along c.", "Up to 8 eV, the mean ε₂, smoothed by 0.1 eV, has peaks of 1.4 at 1.3 eV and 12 at 6.3 eV.", "Light of 589 nm lies above the direct gap, so the index there is the real part of a complex one, which we haven't tested and which can change fast with the wavelength. The mean index rises by 0.1871 from 656 to 486 nm, for an Abbe number of 12.0, which doesn't count, since the crystal absorbs at or near those wavelengths.", "Sunlight (AM1.5G) offers 63.2 mA/cm² above the band gap of 0.58 eV, of which a film 500 nm thick on a mirror, with no reflection at its front, absorbs 48.7 by direct transitions. With only the radiative loss of a perfect absorber with that gap, a film's efficiency would be 13.8%. That is as uncertain as the absorption near the edge.", "The shift exceeds the gap that it corrects, so the strength of the absorption near the edge is uncertain.", "The onsets share the error of HSE06's gap. In our tests on 27 semiconductors to which it gave under 1 eV, HSE06 missed the measured gap by 0.2 eV on average.", "The remaining notes are on the crystal's structure and ground state.", "In r²SCAN, a gap as narrow as this crystal's is often half the real one, or less."]}, "run_times": {"this_property": ["HSE06 single point with band energies, 2 runs (11 atoms, 96 k-points): 21 s (bands at 1 k-point) and 34 s (bands at 5 k-points) on 16 vCPUs (AMD EPYC).", "r²SCAN single point with independent-particle optics (11 atoms, 189 k-points, 107 bands, k·p interpolation between the k-points): 54 s on 4 vCPUs (AMD EPYC).", "r²SCAN single point with independent-particle optics (11 atoms, 189 k-points, 1 k-point for the optics, 34 empty bands): 28 s on 4 vCPUs (AMD EPYC).", "Together these used 20 vCPU-minutes."]}}